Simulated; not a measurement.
{"formula": "La5InGa4", "space_group": "P4/mmm", "property": "relaxed structure and formation energy", "method": {"name": "r²SCAN", "program": "dft", "known_error": "On alloys and other crystals with few anions or none in our tests, it missed measured formation enthalpies by 0.05 eV per atom and volumes by 1.5% on average. Its competing phases and elements may have used any of our builds. Put on one zero, their energies agreed within 0.13 meV per atom in nine of ten, but about one magnetic run in fifty ended in another state."}, "notes": ["The hull is built from a list of measured and predicted phases of these elements, in the same method. Most of those were relaxed by a learned potential and then loosely by DFT, which in a few left the potential's cell as it was.", "The states at the Fermi level are averaged over about 0.1 eV.", "A label such as La1 counts that element's sites, in the structure's order.", "The formation energy is relative to double hcp La, tetragonal In and α-Ga.", "Our list of phases has no other structure of this formula, so none was compared."], "structure": {"cell": {"a": 3.79, "c": 19.229}, "sites": [["La", "1a", 0, 0, 0], ["La", "2g", 0, 0, 0.194], ["La", "2g", 0, 0, 0.3895], ["In", "1d", 0.5, 0.5, 0.5], ["Ga", "2h", 0.5, 0.5, 0.0968], ["Ga", "2h", 0.5, 0.5, 0.292]], "relaxed_in": "r²SCAN", "before_relaxation": {"source": "a calculated one from the Alexandria database", "space_group": "P4/mmm", "cell": {"a": 3.786, "c": 19.294}, "sites": [["La", "1a", 0, 0, 0], ["La", "2g", 0, 0, 0.1946], ["La", "2g", 0, 0, 0.3892], ["In", "1d", 0.5, 0.5, 0.5], ["Ga", "2h", 0.5, 0.5, 0.0975], ["Ga", "2h", 0.5, 0.5, 0.2924]]}}, "values": {"formation_energy_eV_per_atom": -0.624, "energy_above_hull_meV_per_atom": 60, "cohesive_energy_eV_per_atom": 3.97, "band_gap_eV": 0.0, "states_at_fermi_level_per_eV_per_atom": 0.46, "unenhanced_sommerfeld_coefficient_mJ_per_K2_per_mol_of_atoms": 1.08, "density_g_per_cm3": 6.54, "volume_Å3_per_atom": 27.62, "magnetic_order": "none", "dimensions_of_bonding": 3, "is_polar": false, "nearest_neighbours_Å": {"La–Ga": 3.26, "La–In": 3.42}, "neighbours": {"La1": "8 Ga at 3.26 Å and 6 La (2 at 3.73 and 4 at 3.79 Å)", "La2": "8 Ga (4 at 3.27 and 4 at 3.28 Å) and 6 La (1 at 3.73, 1 at 3.76 and 4 at 3.79 Å)", "La3": "4 Ga at 3.27 Å, 4 In at 3.42 Å and 5 La (1 at 3.76 and 4 at 3.79 Å)", "In": "8 La at 3.42 Å", "Ga1": "8 La (4 at 3.26 and 4 at 3.27 Å)", "Ga2": "8 La (4 at 3.27 and 4 at 3.28 Å)"}, "shortest_distances_of_other_pairs_Å": {"Ga–Ga": 3.72, "In–In": 3.79}, "lowest_mixture_of_other_formulas": [{"formula": "LaGa", "space_group": "Cmcm", "share_of_atoms": 0.8, "formation_energy_eV_per_atom": -0.69, "structure_is_from": "the Materials Project"}, {"formula": "LaIn", "space_group": "I4/mmm", "share_of_atoms": 0.2, "formation_energy_eV_per_atom": -0.66, "structure_is_from": "our own calculations"}], "energy_above_that_mixture_meV_per_atom": 60}, "notes_on_the_results": {"notes": ["DFT reaches this structure both by itself and after a learned potential has taken the relaxation's first steps. No distortion of lower symmetry was looked for, except any that an order of spins or orbitals brings, so the crystal may be unstable against one.", "No lower state came from starting with parallel or opposed spins."]}, "run_times": {"relaxation_and_ground_state": ["The learned potential PET-MAD, first guess at the structure, which DFT may not use (10 atoms): 10 s on 4 vCPUs (Intel Xeon).", "r²SCAN single point, 10 runs (10 atoms): from 9 s (128 k-points, light settings) to 67 s (128 k-points, spin-polarised, light settings) on 4 vCPUs, summing to 3.9 min.", "r²SCAN single point, 4 runs (20 atoms, spin-polarised, light settings): from 10 s to 42 s (both of those: 64 k-points) on 16 vCPUs, summing to 74 s.", "r²SCAN relaxation, 2 runs (10 atoms, 144 k-points): 8 s (2 steps) and 17 s (8 steps) on 16 vCPUs (AMD EPYC).", "r²SCAN relaxation (10 atoms, 50 k-points, 2 steps): 13 s on 4 vCPUs (Intel Xeon).", "r²SCAN single point with band energies (10 atoms, 162 k-points, bands at 111 k-points): 13 s on 16 vCPUs (AMD EPYC).", "Together these used 47 vCPU-minutes."]}}